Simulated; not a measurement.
{"formula": "SrMg5P4", "space_group": "P-3m1", "property": "effective masses", "method": {"name": "r²SCAN without spin–orbit coupling or phonons, as the bare bands' conductivity masses, averaged over each edge's carriers at 300 K", "program": "The DFT code and BoltzTraP2 26.3.1", "known_error": "In our tests against HSE06 with spin–orbit coupling, r²SCAN's mean masses were 8% off for the electrons of 12 semiconductors and 13% off for the holes of nine, which were mostly too light."}, "notes": ["A carrier's mass is the harmonic mean over directions.", "The distance to the next band is the least at one k-point, among the states within 0.1 eV of the edge.", "The remaining notes are on the crystal's structure and ground state.", "The gap in r²SCAN is typically 20 to 30% too narrow, by our tests."], "structure": {"cell": {"a": 4.221, "c": 13.795}, "sites": [["Sr", "1a", 0, 0, 0], ["Mg", "1b", 0, 0, 0.5], ["Mg", "2d", "1/3", "2/3", 0.1974], ["Mg", "2d", "1/3", "2/3", 0.666], ["P", "2d", "1/3", "2/3", 0.3894], ["P", "2d", "1/3", "2/3", 0.8585]], "relaxed_in": "r²SCAN", "starting_structure": "a calculated one, made by putting other elements into a structure from the Materials Project or the Crystallography Open Database and relaxing it with the learned potential PET-OMat"}, "values": {"electron_mass_mₑ": 0.48, "electron_masses_by_direction_mₑ": {"in the ab plane": 0.33, "along c": 4.6}, "electron_density_of_states_mass_mₑ": 1.7, "effective_density_of_conduction_states_at_300_K_per_cm3": 5.4e+19, "conduction_bottom_at": "L", "distance_to_the_next_conduction_band_eV": 0.44, "hole_mass_mₑ": 0.48, "hole_masses_by_direction_mₑ": {"in the ab plane": 1.4, "along c": 0.21}, "hole_density_of_states_mass_mₑ": 0.67, "effective_density_of_valence_states_at_300_K_per_cm3": 1.4e+19, "valence_top_at": "Γ", "distance_to_the_next_valence_band_eV": 0.18}, "ground_state": {"method": "r²SCAN", "program": "dft", "energy_above_hull_meV_per_atom": 25, "magnetic_order": "none"}, "run_times": {"this_property": ["r²SCAN single point with band energies (10 atoms, 72 k-points, bands at 36 k-points): 11 s on 4 vCPUs (AMD EPYC).", "r²SCAN single point with band energies, 5 runs (10 atoms, 72 k-points): from 6 s (bands at 251 k-points) to 9 s (bands at 320 k-points) on 16 vCPUs (AMD EPYC), summing to 40 s.", "BoltzTraP2, band interpolation and Boltzmann transport (10 atoms, 6 bands, 672 irreducible k-points): 29 s on 4 vCPUs (AMD EPYC).", "Together these used 13 vCPU-minutes."]}}